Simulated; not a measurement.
{"formula": "SrCa2BiN", "space_group": "P4/mmm", "property": "point defect", "of": {"defect": "Gd on Ca's site"}, "method": {"name": "HSE06 supercell at one k-point, with the atoms held where r²SCAN+rVV10 left them after a search in PBEsol, and corrected for its size, with the 4f electrons of Gd held in the core, as many as Gd³⁺ has", "program": "VASP 6.6.1, with our DFT code for the band gap and the permittivities, and pydefect 0.10.1 for the correction", "known_error": "This sort of defect wasn't checked systematically, but donors' levels deeper than 0.1 eV were 0.3 eV from measured ones on average, and anion vacancies' 0.5 eV; any level at which the 4f shell of Gd gains or loses an electron is missing, and so is any charge that needs one."}, "notes": ["Charges from +1 to −1 were calculated, in a supercell of 50 atoms whose images lie 11.1 Å apart. There, at one mean-value k-point, away from Γ, VASP relaxed seven defect structures with PBEsol, and then, with r²SCAN+rVV10, the best at each charge that the defect held. A relaxation stops, often at its first step in the second functional, once it is predicted to gain under 4 meV more in the first or 8 meV in the second, and that gain is counted. One that runs out of steps may have up to 50 meV left. The size correction (after Kumagai and Oba) uses a static permittivity of 24 to 31 by axis, from our DFT code's perturbation theory with r²SCAN. That functional gives this crystal a direct gap of only 0.51 eV, so the permittivity is a rough one, from a coarse k-mesh that avoids the points of high symmetry.", "Only the nearest neighbours are listed, so longer bonds may be left out.", "A shallow level's depth isn't the hybrid's own, since the model takes its mass and permittivity from the study in r²SCAN.", "The remaining notes are on the crystal's structure and ground state.", "The ground state's two gaps alone don't show whether spin–orbit coupling has inverted the bands.", "Without spin–orbit coupling, the gap in r²SCAN+rVV10 of a compound of Pb, Bi or Po can be far wider than the real one, as it is in PbTe and Bi₂Te₃.", "With spin–orbit coupling a gap in r²SCAN+rVV10 is usually too narrow, unless the bands are inverted, so it needn't be nearer the real one than the gap without."], "caution": "Some of these results are doubtful; see the notes after them.", "structure": {"cell": {"a": 4.905, "c": 5.155}, "sites": [["Sr", "1a", 0, 0, 0], ["Ca", "2e", 0, 0.5, 0.5], ["Bi", "1c", 0.5, 0.5, 0], ["N", "1b", 0, 0, 0.5]], "relaxed_in": "r²SCAN+rVV10", "starting_structure": "a calculated one from the Alexandria database"}, "values": {"host_band_gap_eV": 0.83, "stable_charges": [1, 0], "transition_levels": [{"charges": "+1/0", "above_valence_band_eV": 0.83, "below_conduction_band_eV": 0.0, "kind": "shallow donor"}]}, "ground_state": {"method": "r²SCAN+rVV10", "program": "our DFT code", "energy_above_hull_meV_per_atom": 20, "magnetic_order": "none"}, "notes_on_the_results": {"notes": ["VASP then ran HSE06 on two of the defect's structures and on the perfect cell, with the atoms held. Those are the states that were stable in r²SCAN or might become so, and the hybrid hasn't tested any other charge. The valence-band top is the perfect cell's highest level, moved by r²SCAN's step from its k-point to the true top, and the gap of 0.8 eV is HSE06's by our DFT code. These values leave out spin–orbit coupling, which narrows the ground state's gap by 0.30 eV.", "As the Fermi level rises through the gap, the defect's charge goes from +1 to 0. (+1/0) is shallow: no deeper state of its electron was found, and a hydrogen-like model with a calculated band mass of 0.23 free-electron masses binds it by under 0.01 eV. No negative state was found to be stable in the gap.", "Counting from the valence-band top, the study from r²SCAN+rVV10's energies, in the same gap, has (+1/0) shallow, under 0.01 eV from the conduction-band bottom by a hydrogen-like model.", "At a charge of +1, it has 2 N at 2.34 Å, where Ca had 2 N at 2.45 Å.", "The 4f electrons of Gd are held in the core, so any band edge, level or trapping that they would bring is left out. At a charge of −1 the extra electrons spread widely from each of the search's usual starting structures that settled in PBEsol, whose conduction band lies too low. So two distorted starting structures were relaxed again at a k-point where that band lies 0.52 eV higher. None gave a settled structure with those electrons localised in the gap. A DX centre isn't ruled out."]}, "run_times": {"this_property": ["Our DFT code, r²SCAN single point, 2 runs (5 atoms): 6 s (5×5×5 k-mesh) and 8 s (320 k-points) on 4 vCPUs (AMD EPYC).", "Our DFT code, r²SCAN single point with band energies, 2 runs (5 atoms, 192 k-points): 6 s (bands at 3 k-points) and 10 s (bands at 113 k-points) on 4 vCPUs (AMD EPYC).", "Our DFT code, HSE06 single point (5 atoms, 128 k-points): 16 s on 16 vCPUs (Intel Xeon).", "Our DFT code, r²SCAN single point with band energies (5 atoms, 216 k-points, bands at 4 k-points): 5 s on 4 vCPUs (Intel Xeon).", "Our DFT code, r²SCAN DFPT permittivity and Born charges with their ground state (5 atoms, 5×5×5 k-mesh): 3.0 min on 4 vCPUs (Intel Xeon).", "Our DFT code, r²SCAN DFPT Γ-point phonons with their ground state (5 atoms, 5×5×5 k-mesh): 9.0 min on 4 vCPUs (Intel Xeon).", "pydefect, finite-size charge corrections, 7 runs: 2 to 3 s each on 4 vCPUs (AMD EPYC), summing to 18 s.", "Its runs, timed or not, include those on the perfect crystal, and the semilocal search for the defect's structures."]}}